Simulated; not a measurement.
{"formula": "Ir2AuBe3", "space_group": "P4/mmm", "property": "plasma frequency and Fermi velocity", "method": {"name": "r²SCAN", "program": "The DFT code and BoltzTraP2 26.3.1", "known_error": "In our tests on 28 metals, its plasma frequencies missed the measured ones by 13% in the median and were mostly too high, most of all in the magnets Fe and FeSn, at 1.7 and 2.6 times the measured."}, "notes": ["BoltzTraP2 interpolated the bands from 270 irreducible k-points. The sums over the Fermi surface are at 300 K, without spin–orbit coupling. The plasma frequency is Drude's, unscreened. All electrons are taken to have one mean free path λ, which isn't calculated. Correlations that make electrons heavier are left out."], "structure": {"cell": {"a": 2.859, "c": 8.417}, "sites": [["Ir", "2g", 0, 0, 0.3355], ["Au", "1a", 0, 0, 0], ["Be", "1d", 0.5, 0.5, 0.5], ["Be", "2h", 0.5, 0.5, 0.2011]], "relaxed_in": "r²SCAN", "starting_structure": "a calculated one from the Alexandria database"}, "values": {"plasma_frequency_eV": 6.68, "rms_fermi_velocity_1e5_m_per_s": 10.8, "resistivity_times_mean_free_path_1e-16_ohm_m2": 12.2, "lowest_plasma_frequency_eV": 5.39, "highest_plasma_frequency_eV": 7.24, "resistivity_times_mean_free_path_along_best_axis_1e-16_ohm_m2": 10.1, "resistivity_times_mean_free_path_along_worst_axis_1e-16_ohm_m2": 20.6}, "ground_state": {"method": "r²SCAN", "program": "dft", "energy_above_hull_meV_per_atom": 0, "magnetic_order": "none"}, "notes_on_the_results": {"notes": ["The plasma frequency is 7.24 eV in the ab plane and 5.39 along c, with a root mean square of 6.68. On their own k-mesh, these sums have 0.17 states per eV and atom at the Fermi level.", "The resistivity times λ is 10.1 × 10⁻¹⁶ Ω m² in the ab plane and 20.6 along c, with a harmonic mean of 12.2."]}, "run_times": {"this_property": ["r²SCAN single point with band energies, 3 runs (6 atoms, 600 k-points): from 12 s (bands at 115 k-points) to 15 s (bands at 320 k-points) on 4 vCPUs (Intel Xeon), summing to 41 s.", "BoltzTraP2, band interpolation and Boltzmann transport, 2 runs (6 atoms, 7 bands): 18 s (270 irreducible k-points) and 23 s (115 irreducible k-points) on 4 vCPUs (Intel Xeon).", "Together these used 5.5 vCPU-minutes."]}}